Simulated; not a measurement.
{"series": "A molecule breaks one of a surface atom's bonds (the etchant: H₂O; the proton's relay: none; the surface: Si₀.₅Ge₀.₅(100)-(2×1), with one H on each dimer atom; the site: 3; the atom's end groups: H; the atom's bonds to the solid: 3; the kind of bond: one to the solid)", "what_changes": "the bond", "about": "These values are gathered from the members' own records, and the series may have further members that aren't given here. A pair of members is compared in the methods that have both. The methods disagree on it if two put it in opposite orders, each by more than any stated margin, and it's otherwise too close to tell if one is within that margin. Signs are counted likewise. A percentage is null where the mean size is within the margin. Agreement between methods doesn't show that they're right.", "quantities": [{"quantity": "the barrier from the lowest earlier minimum on the surface to the saddle, in eV", "methods_and_checks": [{"for": ["to *Si (a back bond)"], "about": "Plane-wave PAW DFT on slabs in the DFT code, with no zero-point terms. A learned potential proposed the structures, r²SCAN+rVV10 converged them, and any other method is a single point on those. Where 17 saddles from the same search were set against experiments, mostly for small molecules on silicon and metals, r²SCAN+rVV10's energy from the gas was off by 0.38 eV on average (70% of their mean size), and too low in 16. Against seven measured activation energies of eliminations from silanes, halodisilanes and germanes in the gas, r²SCAN+rVV10 with zero-point terms was off by 0.18 eV on average (8%), and missed our mark on the changes between like reactions (0.28 eV off, or about 100% of their mean size). On those molecules ωB97M-V (7%) and CCSD(T) (5%) met our marks. The highest step of one atom's removal didn't predict the measured activation energies of eight whole etches of Si and SiO₂, and missed our mark. Three of those, all by halogens or their atoms, had a stage for which no path to a stable product was found, and the other five were off by 0.8 eV on average (about 80%). RPBE has no dispersion term, so can put a state that dispersion binds, as it does a large adsorbed molecule, far too high. The methods' agreement is therefore also counted without it. A value “on a cluster” is a hybrid's on the slab, corrected to the named method on a cluster that is cut from it, and so isn't independent of that hybrid's."}, {"for": ["to *SiH (a dimer bond)"], "about": "Plane-wave PAW DFT on slabs in the DFT code, with no zero-point terms. A learned potential proposed the structures, r²SCAN+rVV10 converged them, and any other method is a single point on those. Where 17 saddles from the same search were set against experiments, mostly for small molecules on silicon and metals, r²SCAN+rVV10's energy from the gas was off by 0.38 eV on average (70% of their mean size), and too low in 16. Against seven measured activation energies of eliminations from silanes, halodisilanes and germanes in the gas, r²SCAN+rVV10 with zero-point terms was off by 0.18 eV on average (8%), and missed our mark on the changes between like reactions (0.28 eV off, or about 100% of their mean size). On those molecules ωB97M-V (7%) and CCSD(T) (5%) met our marks. The highest step of one atom's removal didn't predict the measured activation energies of eight whole etches of Si and SiO₂, and missed our mark. Three of those, all by halogens or their atoms, had a stage for which no path to a stable product was found, and the other five were off by 0.8 eV on average (about 80%). RPBE has no dispersion term, so can put a state that dispersion binds, as it does a large adsorbed molecule, far too high. The methods' agreement is therefore also counted without it."}], "members": [{"member": "to *Si (a back bond)", "note": "Its own record lists a doubt.", "r²SCAN+rVV10": 1.84, "CCSD(T) on a cluster": 2.12, "HSE06-D3(BJ)": 1.87, "rev-vdW-DF2": 1.73, "RPBE": 1.79, "ωB97M-V": 2.02}, {"member": "to *SiH (a dimer bond)", "note": "Its own record lists a doubt.", "r²SCAN+rVV10": 1.59, "HSE06-D3(BJ)": 1.58, "rev-vdW-DF2": 1.43, "RPBE": 1.48, "ωB97M-V": 1.76}], "agreement": {"margin": 0.03, "all methods but CCSD(T) on a cluster and RPBE": {"on_each_member's_sign": {"agree": 2, "disagree": 0}, "on_each_pair's_order": {"agree": 1, "disagree": 0}}, "all methods": {"on_each_member's_sign": {"agree": 2, "disagree": 0}, "on_each_pair's_order": {"agree": 1, "disagree": 0}}, "HSE06-D3(BJ) against r²SCAN+rVV10": {"on_each_member's_sign": {"agree": 2, "disagree": 0}, "on_each_pair's_order": {"agree": 1, "disagree": 0}, "mean_difference": 0.01, "mean_absolute_difference_as_percent_of_the_mean_size": 1.2, "mean_absolute_difference_in_changes_between_members_as_percent_of_their_mean_size": 16.0}, "rev-vdW-DF2 against r²SCAN+rVV10": {"on_each_member's_sign": {"agree": 2, "disagree": 0}, "on_each_pair's_order": {"agree": 1, "disagree": 0}, "mean_difference": -0.135, "mean_absolute_difference_as_percent_of_the_mean_size": 7.9, "mean_absolute_difference_in_changes_between_members_as_percent_of_their_mean_size": 20.0}, "ωB97M-V against r²SCAN+rVV10": {"on_each_member's_sign": {"agree": 2, "disagree": 0}, "on_each_pair's_order": {"agree": 1, "disagree": 0}, "mean_difference": 0.175, "mean_absolute_difference_as_percent_of_the_mean_size": 10.2, "mean_absolute_difference_in_changes_between_members_as_percent_of_their_mean_size": 4.0}, "RPBE against r²SCAN+rVV10": {"on_each_member's_sign": {"agree": 2, "disagree": 0}, "on_each_pair's_order": {"agree": 1, "disagree": 0}, "mean_difference": -0.08, "mean_absolute_difference_as_percent_of_the_mean_size": 4.7, "mean_absolute_difference_in_changes_between_members_as_percent_of_their_mean_size": 24.0}}}, {"quantity": "the largest rise on the whole way from the reactants to the products, any desorption included, in eV", "methods_and_checks": [{"for": ["to *Si (a back bond)"], "about": "Plane-wave PAW DFT on slabs in the DFT code, with no zero-point terms. A learned potential proposed the structures, r²SCAN+rVV10 converged them, and any other method is a single point on those. Where 17 saddles from the same search were set against experiments, mostly for small molecules on silicon and metals, r²SCAN+rVV10's energy from the gas was off by 0.38 eV on average (70% of their mean size), and too low in 16. Against seven measured activation energies of eliminations from silanes, halodisilanes and germanes in the gas, r²SCAN+rVV10 with zero-point terms was off by 0.18 eV on average (8%), and missed our mark on the changes between like reactions (0.28 eV off, or about 100% of their mean size). On those molecules ωB97M-V (7%) and CCSD(T) (5%) met our marks. The highest step of one atom's removal didn't predict the measured activation energies of eight whole etches of Si and SiO₂, and missed our mark. Three of those, all by halogens or their atoms, had a stage for which no path to a stable product was found, and the other five were off by 0.8 eV on average (about 80%). RPBE has no dispersion term, so can put a state that dispersion binds, as it does a large adsorbed molecule, far too high. The methods' agreement is therefore also counted without it. A value “on a cluster” is a hybrid's on the slab, corrected to the named method on a cluster that is cut from it, and so isn't independent of that hybrid's."}, {"for": ["to *SiH (a dimer bond)"], "about": "Plane-wave PAW DFT on slabs in the DFT code, with no zero-point terms. A learned potential proposed the structures, r²SCAN+rVV10 converged them, and any other method is a single point on those. Where 17 saddles from the same search were set against experiments, mostly for small molecules on silicon and metals, r²SCAN+rVV10's energy from the gas was off by 0.38 eV on average (70% of their mean size), and too low in 16. Against seven measured activation energies of eliminations from silanes, halodisilanes and germanes in the gas, r²SCAN+rVV10 with zero-point terms was off by 0.18 eV on average (8%), and missed our mark on the changes between like reactions (0.28 eV off, or about 100% of their mean size). On those molecules ωB97M-V (7%) and CCSD(T) (5%) met our marks. The highest step of one atom's removal didn't predict the measured activation energies of eight whole etches of Si and SiO₂, and missed our mark. Three of those, all by halogens or their atoms, had a stage for which no path to a stable product was found, and the other five were off by 0.8 eV on average (about 80%). RPBE has no dispersion term, so can put a state that dispersion binds, as it does a large adsorbed molecule, far too high. The methods' agreement is therefore also counted without it."}], "members": [{"member": "to *Si (a back bond)", "note": "Its own record lists a doubt.", "r²SCAN+rVV10": 1.84, "CCSD(T) on a cluster": 2.12, "HSE06-D3(BJ)": 1.87, "rev-vdW-DF2": 1.73, "RPBE": 1.91, "ωB97M-V": 2.02}, {"member": "to *SiH (a dimer bond)", "note": "Its own record lists a doubt.", "r²SCAN+rVV10": 1.59, "HSE06-D3(BJ)": 1.58, "rev-vdW-DF2": 1.43, "RPBE": 1.57, "ωB97M-V": 1.76}], "agreement": {"margin": 0.03, "all methods but CCSD(T) on a cluster and RPBE": {"on_each_member's_sign": {"agree": 2, "disagree": 0}, "on_each_pair's_order": {"agree": 1, "disagree": 0}}, "all methods": {"on_each_member's_sign": {"agree": 2, "disagree": 0}, "on_each_pair's_order": {"agree": 1, "disagree": 0}}, "HSE06-D3(BJ) against r²SCAN+rVV10": {"on_each_member's_sign": {"agree": 2, "disagree": 0}, "on_each_pair's_order": {"agree": 1, "disagree": 0}, "mean_difference": 0.01, "mean_absolute_difference_as_percent_of_the_mean_size": 1.2, "mean_absolute_difference_in_changes_between_members_as_percent_of_their_mean_size": 16.0}, "rev-vdW-DF2 against r²SCAN+rVV10": {"on_each_member's_sign": {"agree": 2, "disagree": 0}, "on_each_pair's_order": {"agree": 1, "disagree": 0}, "mean_difference": -0.135, "mean_absolute_difference_as_percent_of_the_mean_size": 7.9, "mean_absolute_difference_in_changes_between_members_as_percent_of_their_mean_size": 20.0}, "ωB97M-V against r²SCAN+rVV10": {"on_each_member's_sign": {"agree": 2, "disagree": 0}, "on_each_pair's_order": {"agree": 1, "disagree": 0}, "mean_difference": 0.175, "mean_absolute_difference_as_percent_of_the_mean_size": 10.2, "mean_absolute_difference_in_changes_between_members_as_percent_of_their_mean_size": 4.0}, "RPBE against r²SCAN+rVV10": {"on_each_member's_sign": {"agree": 2, "disagree": 0}, "on_each_pair's_order": {"agree": 1, "disagree": 0}, "mean_difference": 0.025, "mean_absolute_difference_as_percent_of_the_mean_size": 2.6, "mean_absolute_difference_in_changes_between_members_as_percent_of_their_mean_size": 36.0}}}, {"quantity": "the saddle's energy from the gas, in eV", "methods_and_checks": [{"for": ["to *Si (a back bond)"], "about": "Plane-wave PAW DFT on slabs in the DFT code, with no zero-point terms. A learned potential proposed the structures, r²SCAN+rVV10 converged them, and any other method is a single point on those. Where 17 saddles from the same search were set against experiments, mostly for small molecules on silicon and metals, r²SCAN+rVV10's energy from the gas was off by 0.38 eV on average (70% of their mean size), and too low in 16. Against seven measured activation energies of eliminations from silanes, halodisilanes and germanes in the gas, r²SCAN+rVV10 with zero-point terms was off by 0.18 eV on average (8%), and missed our mark on the changes between like reactions (0.28 eV off, or about 100% of their mean size). On those molecules ωB97M-V (7%) and CCSD(T) (5%) met our marks. The highest step of one atom's removal didn't predict the measured activation energies of eight whole etches of Si and SiO₂, and missed our mark. Three of those, all by halogens or their atoms, had a stage for which no path to a stable product was found, and the other five were off by 0.8 eV on average (about 80%). RPBE has no dispersion term, so can put a state that dispersion binds, as it does a large adsorbed molecule, far too high. The methods' agreement is therefore also counted without it. A value “on a cluster” is a hybrid's on the slab, corrected to the named method on a cluster that is cut from it, and so isn't independent of that hybrid's."}, {"for": ["to *SiH (a dimer bond)"], "about": "Plane-wave PAW DFT on slabs in the DFT code, with no zero-point terms. A learned potential proposed the structures, r²SCAN+rVV10 converged them, and any other method is a single point on those. Where 17 saddles from the same search were set against experiments, mostly for small molecules on silicon and metals, r²SCAN+rVV10's energy from the gas was off by 0.38 eV on average (70% of their mean size), and too low in 16. Against seven measured activation energies of eliminations from silanes, halodisilanes and germanes in the gas, r²SCAN+rVV10 with zero-point terms was off by 0.18 eV on average (8%), and missed our mark on the changes between like reactions (0.28 eV off, or about 100% of their mean size). On those molecules ωB97M-V (7%) and CCSD(T) (5%) met our marks. The highest step of one atom's removal didn't predict the measured activation energies of eight whole etches of Si and SiO₂, and missed our mark. Three of those, all by halogens or their atoms, had a stage for which no path to a stable product was found, and the other five were off by 0.8 eV on average (about 80%). RPBE has no dispersion term, so can put a state that dispersion binds, as it does a large adsorbed molecule, far too high. The methods' agreement is therefore also counted without it."}], "members": [{"member": "to *Si (a back bond)", "note": "Its own record lists a doubt.", "r²SCAN+rVV10": 1.59, "CCSD(T) on a cluster": 1.88, "HSE06-D3(BJ)": 1.65, "rev-vdW-DF2": 1.52, "RPBE": 1.91, "ωB97M-V": 1.75}, {"member": "to *SiH (a dimer bond)", "note": "Its own record lists a doubt.", "r²SCAN+rVV10": 1.33, "HSE06-D3(BJ)": 1.34, "rev-vdW-DF2": 1.21, "RPBE": 1.57, "ωB97M-V": 1.49}], "agreement": {"margin": 0.03, "all methods but CCSD(T) on a cluster and RPBE": {"on_each_member's_sign": {"agree": 2, "disagree": 0}, "on_each_pair's_order": {"agree": 1, "disagree": 0}}, "all methods": {"on_each_member's_sign": {"agree": 2, "disagree": 0}, "on_each_pair's_order": {"agree": 1, "disagree": 0}}, "HSE06-D3(BJ) against r²SCAN+rVV10": {"on_each_member's_sign": {"agree": 2, "disagree": 0}, "on_each_pair's_order": {"agree": 1, "disagree": 0}, "mean_difference": 0.035, "mean_absolute_difference_as_percent_of_the_mean_size": 2.4, "mean_absolute_difference_in_changes_between_members_as_percent_of_their_mean_size": 19.2}, "rev-vdW-DF2 against r²SCAN+rVV10": {"on_each_member's_sign": {"agree": 2, "disagree": 0}, "on_each_pair's_order": {"agree": 1, "disagree": 0}, "mean_difference": -0.095, "mean_absolute_difference_as_percent_of_the_mean_size": 6.5, "mean_absolute_difference_in_changes_between_members_as_percent_of_their_mean_size": 19.2}, "ωB97M-V against r²SCAN+rVV10": {"on_each_member's_sign": {"agree": 2, "disagree": 0}, "on_each_pair's_order": {"agree": 1, "disagree": 0}, "mean_difference": 0.16, "mean_absolute_difference_as_percent_of_the_mean_size": 11.0, "mean_absolute_difference_in_changes_between_members_as_percent_of_their_mean_size": 0.0}, "RPBE against r²SCAN+rVV10": {"on_each_member's_sign": {"agree": 2, "disagree": 0}, "on_each_pair's_order": {"agree": 1, "disagree": 0}, "mean_difference": 0.28, "mean_absolute_difference_as_percent_of_the_mean_size": 19.2, "mean_absolute_difference_in_changes_between_members_as_percent_of_their_mean_size": 30.8}}}, {"quantity": "the adsorption energy, in eV", "methods_and_checks": [{"for": ["to *Si (a back bond)"], "about": "Plane-wave PAW DFT on slabs in the DFT code, with no zero-point terms. A learned potential proposed the structures, r²SCAN+rVV10 converged them, and any other method is a single point on those. Where 17 saddles from the same search were set against experiments, mostly for small molecules on silicon and metals, r²SCAN+rVV10's energy from the gas was off by 0.38 eV on average (70% of their mean size), and too low in 16. Against seven measured activation energies of eliminations from silanes, halodisilanes and germanes in the gas, r²SCAN+rVV10 with zero-point terms was off by 0.18 eV on average (8%), and missed our mark on the changes between like reactions (0.28 eV off, or about 100% of their mean size). On those molecules ωB97M-V (7%) and CCSD(T) (5%) met our marks. The highest step of one atom's removal didn't predict the measured activation energies of eight whole etches of Si and SiO₂, and missed our mark. Three of those, all by halogens or their atoms, had a stage for which no path to a stable product was found, and the other five were off by 0.8 eV on average (about 80%). RPBE has no dispersion term, so can put a state that dispersion binds, as it does a large adsorbed molecule, far too high. The methods' agreement is therefore also counted without it. A value “on a cluster” is a hybrid's on the slab, corrected to the named method on a cluster that is cut from it, and so isn't independent of that hybrid's."}, {"for": ["to *SiH (a dimer bond)"], "about": "Plane-wave PAW DFT on slabs in the DFT code, with no zero-point terms. A learned potential proposed the structures, r²SCAN+rVV10 converged them, and any other method is a single point on those. Where 17 saddles from the same search were set against experiments, mostly for small molecules on silicon and metals, r²SCAN+rVV10's energy from the gas was off by 0.38 eV on average (70% of their mean size), and too low in 16. Against seven measured activation energies of eliminations from silanes, halodisilanes and germanes in the gas, r²SCAN+rVV10 with zero-point terms was off by 0.18 eV on average (8%), and missed our mark on the changes between like reactions (0.28 eV off, or about 100% of their mean size). On those molecules ωB97M-V (7%) and CCSD(T) (5%) met our marks. The highest step of one atom's removal didn't predict the measured activation energies of eight whole etches of Si and SiO₂, and missed our mark. Three of those, all by halogens or their atoms, had a stage for which no path to a stable product was found, and the other five were off by 0.8 eV on average (about 80%). RPBE has no dispersion term, so can put a state that dispersion binds, as it does a large adsorbed molecule, far too high. The methods' agreement is therefore also counted without it."}], "members": [{"member": "to *Si (a back bond)", "note": "Its own record lists a doubt.", "r²SCAN+rVV10": -0.25, "CCSD(T) on a cluster": -0.24, "HSE06-D3(BJ)": -0.23, "rev-vdW-DF2": -0.21, "RPBE": 0.12, "ωB97M-V": -0.26}, {"member": "to *SiH (a dimer bond)", "note": "Its own record lists a doubt.", "r²SCAN+rVV10": -0.26, "HSE06-D3(BJ)": -0.24, "rev-vdW-DF2": -0.22, "RPBE": 0.09, "ωB97M-V": -0.27}], "agreement": {"margin": 0.03, "all methods but CCSD(T) on a cluster and RPBE": {"on_each_member's_sign": {"agree": 2, "disagree": 0}, "on_each_pair's_order": {"agree": 0, "disagree": 0, "too_close_to_tell": 1}}, "all methods": {"on_each_member's_sign": {"agree": 0, "disagree": 2}, "on_each_pair's_order": {"agree": 0, "disagree": 0, "too_close_to_tell": 1}}, "HSE06-D3(BJ) against r²SCAN+rVV10": {"on_each_member's_sign": {"agree": 2, "disagree": 0}, "on_each_pair's_order": {"agree": 0, "disagree": 0, "too_close_to_tell": 1}, "mean_difference": 0.02, "mean_absolute_difference_as_percent_of_the_mean_size": 7.8, "mean_absolute_difference_in_changes_between_members_as_percent_of_their_mean_size": null}, "rev-vdW-DF2 against r²SCAN+rVV10": {"on_each_member's_sign": {"agree": 2, "disagree": 0}, "on_each_pair's_order": {"agree": 0, "disagree": 0, "too_close_to_tell": 1}, "mean_difference": 0.04, "mean_absolute_difference_as_percent_of_the_mean_size": 15.7, "mean_absolute_difference_in_changes_between_members_as_percent_of_their_mean_size": null}, "ωB97M-V against r²SCAN+rVV10": {"on_each_member's_sign": {"agree": 2, "disagree": 0}, "on_each_pair's_order": {"agree": 0, "disagree": 0, "too_close_to_tell": 1}, "mean_difference": -0.01, "mean_absolute_difference_as_percent_of_the_mean_size": 3.9, "mean_absolute_difference_in_changes_between_members_as_percent_of_their_mean_size": null}, "RPBE against r²SCAN+rVV10": {"on_each_member's_sign": {"agree": 0, "disagree": 2}, "on_each_pair's_order": {"agree": 0, "disagree": 0, "too_close_to_tell": 1}, "mean_difference": 0.36, "mean_absolute_difference_as_percent_of_the_mean_size": 141.2, "mean_absolute_difference_in_changes_between_members_as_percent_of_their_mean_size": null}}}, {"quantity": "the reaction energy, in eV", "methods_and_checks": [{"for": ["to *Si (a back bond)"], "about": "Plane-wave PAW DFT on slabs in the DFT code, with no zero-point terms. A learned potential proposed the structures, r²SCAN+rVV10 converged them, and any other method is a single point on those. Where 17 saddles from the same search were set against experiments, mostly for small molecules on silicon and metals, r²SCAN+rVV10's energy from the gas was off by 0.38 eV on average (70% of their mean size), and too low in 16. Against seven measured activation energies of eliminations from silanes, halodisilanes and germanes in the gas, r²SCAN+rVV10 with zero-point terms was off by 0.18 eV on average (8%), and missed our mark on the changes between like reactions (0.28 eV off, or about 100% of their mean size). On those molecules ωB97M-V (7%) and CCSD(T) (5%) met our marks. The highest step of one atom's removal didn't predict the measured activation energies of eight whole etches of Si and SiO₂, and missed our mark. Three of those, all by halogens or their atoms, had a stage for which no path to a stable product was found, and the other five were off by 0.8 eV on average (about 80%). RPBE has no dispersion term, so can put a state that dispersion binds, as it does a large adsorbed molecule, far too high. The methods' agreement is therefore also counted without it. A value “on a cluster” is a hybrid's on the slab, corrected to the named method on a cluster that is cut from it, and so isn't independent of that hybrid's."}, {"for": ["to *SiH (a dimer bond)"], "about": "Plane-wave PAW DFT on slabs in the DFT code, with no zero-point terms. A learned potential proposed the structures, r²SCAN+rVV10 converged them, and any other method is a single point on those. Where 17 saddles from the same search were set against experiments, mostly for small molecules on silicon and metals, r²SCAN+rVV10's energy from the gas was off by 0.38 eV on average (70% of their mean size), and too low in 16. Against seven measured activation energies of eliminations from silanes, halodisilanes and germanes in the gas, r²SCAN+rVV10 with zero-point terms was off by 0.18 eV on average (8%), and missed our mark on the changes between like reactions (0.28 eV off, or about 100% of their mean size). On those molecules ωB97M-V (7%) and CCSD(T) (5%) met our marks. The highest step of one atom's removal didn't predict the measured activation energies of eight whole etches of Si and SiO₂, and missed our mark. Three of those, all by halogens or their atoms, had a stage for which no path to a stable product was found, and the other five were off by 0.8 eV on average (about 80%). RPBE has no dispersion term, so can put a state that dispersion binds, as it does a large adsorbed molecule, far too high. The methods' agreement is therefore also counted without it."}], "members": [{"member": "to *Si (a back bond)", "note": "Its own record lists a doubt. It's to the lowest product found. The path's own is +0.64 eV in r²SCAN+rVV10. ", "r²SCAN+rVV10": 0.52, "CCSD(T) on a cluster": 0.61, "HSE06-D3(BJ)": 0.67, "rev-vdW-DF2": 0.53, "RPBE": 0.92, "ωB97M-V": 0.51}, {"member": "to *SiH (a dimer bond)", "note": "Its own record lists a doubt. It's to the lowest product found. The path's own is -0.01 eV in r²SCAN+rVV10. ", "r²SCAN+rVV10": -0.13, "HSE06-D3(BJ)": -0.01, "rev-vdW-DF2": -0.06, "RPBE": 0.41, "ωB97M-V": -0.18}], "agreement": {"margin": 0.03, "all methods but CCSD(T) on a cluster and RPBE": {"on_each_member's_sign": {"agree": 1, "disagree": 0, "too_close_to_tell": 1}, "on_each_pair's_order": {"agree": 1, "disagree": 0}}, "all methods": {"on_each_member's_sign": {"agree": 1, "disagree": 1}, "on_each_pair's_order": {"agree": 1, "disagree": 0}}, "HSE06-D3(BJ) against r²SCAN+rVV10": {"on_each_member's_sign": {"agree": 1, "disagree": 0, "too_close_to_tell": 1}, "on_each_pair's_order": {"agree": 1, "disagree": 0}, "mean_difference": 0.135, "mean_absolute_difference_as_percent_of_the_mean_size": 41.5, "mean_absolute_difference_in_changes_between_members_as_percent_of_their_mean_size": 4.6}, "rev-vdW-DF2 against r²SCAN+rVV10": {"on_each_member's_sign": {"agree": 2, "disagree": 0}, "on_each_pair's_order": {"agree": 1, "disagree": 0}, "mean_difference": 0.04, "mean_absolute_difference_as_percent_of_the_mean_size": 12.3, "mean_absolute_difference_in_changes_between_members_as_percent_of_their_mean_size": 9.2}, "ωB97M-V against r²SCAN+rVV10": {"on_each_member's_sign": {"agree": 2, "disagree": 0}, "on_each_pair's_order": {"agree": 1, "disagree": 0}, "mean_difference": -0.03, "mean_absolute_difference_as_percent_of_the_mean_size": 9.2, "mean_absolute_difference_in_changes_between_members_as_percent_of_their_mean_size": 6.2}, "RPBE against r²SCAN+rVV10": {"on_each_member's_sign": {"agree": 1, "disagree": 1}, "on_each_pair's_order": {"agree": 1, "disagree": 0}, "mean_difference": 0.47, "mean_absolute_difference_as_percent_of_the_mean_size": 144.6, "mean_absolute_difference_in_changes_between_members_as_percent_of_their_mean_size": 21.5}}}]}